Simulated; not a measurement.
{"formula": "AgVAsO6", "space_group": "C2/c", "property": "orbital make-up of the electronic states", "method": {"name": "r²SCAN, with Löwdin's projections of the states", "program": "our DFT code", "known_error": "In our tests on 61 crystals, our DFT code and VASP agreed within 0.05 eV on a centre and 1 point on a share nine times in ten, but another choice of orbitals often changes a share by 10 to 60% of itself, and typically moves a centre by 0.1 eV, or by 0.3 for an early metal's d and 0.7 for a metal's p."}, "notes": ["Our DFT code projects the states on free atoms' orbitals, made orthogonal by Löwdin's method, and our own script averages over energy, so counts and shares are approximate.", "A shell's centre is the mean energy of the middle 80% of its filled states, over all its element's atoms, and its marks are the means around their 10% and 90% points. Its count includes its share of the bonds, so a formally empty shell has one too.", "What a shell has below the lowest energy that is counted, as in the 2s bands of N, O and F, is left out, so its count can be short.", "Energies are from the valence-band top, and states are counted down to −12 eV, or −17 for As 4s. A shell may have gaps between its marks, so its centre is a mean and needn't be a level. Weight in a distant band can pull a mark far out, and the centre too.", "The shares of the highest filled and the lowest empty state are means over any states that are degenerate with them. Those within 0.3 eV can differ, since a flatter band nearby can outweigh that state.", "The rest of the states lies in shells that aren't named, such as most elements' outer s, or in no orbital, as between the atoms. Most metals' empty p shells aren't projected on, so their neighbours' counts and shares take in part of that weight.", "The remaining notes are on the crystal's structure and ground state.", "r²SCAN can choose the wrong magnetic order, or give one to a crystal that really has none."], "caution": "The crystal's structure or ground state is in some doubt; see the notes after the results.", "structure": {"cell": {"a": 4.804, "b": 8.804, "c": 9.534, "beta": 92.13}, "sites": [["Ag", "4a", 0, 0, 0], ["V", "4e", 0, 0.3034, 0.25], ["As", "4e", 0, 0.631, 0.25], ["O", "8f", 0.1431, 0.4723, 0.3527], ["O", "8f", 0.1983, 0.2308, 0.8535], ["O", "8f", 0.1999, 0.156, 0.3621]], "relaxed_in": "r²SCAN", "starting_structure": "a calculated one from the Alexandria database"}, "values": {"filled_shells": {"Ag 4d": {"electrons_per_atom": 9.4, "centre_eV": -2.78, "lower_mark_eV": -4.9, "upper_mark_eV": -1.0}, "V 3d": {"electrons_per_atom": 2.8, "centre_eV": -3.97, "lower_mark_eV": -6.5, "upper_mark_eV": -1.6}, "As 4s": {"electrons_per_atom": 0.6, "centre_eV": -9.7, "lower_mark_eV": -10.0, "upper_mark_eV": -7.0}, "As 4p": {"electrons_per_atom": 1.1, "centre_eV": -6.08, "lower_mark_eV": -6.7, "upper_mark_eV": -3.4}, "O 2p": {"electrons_per_atom": 4.9, "centre_eV": -3.32, "lower_mark_eV": -6.5, "upper_mark_eV": -1.1}}, "shares_within_0.3_eV_of_the_valence_band_top_percent": {"O 2p": 55, "Ag 4d": 34, "V 3d": 6, "the rest": 5}, "shares_within_0.3_eV_of_the_conduction_band_bottom_percent": {"Ag 4d": 42, "O 2p": 41, "V 3d": 10, "the rest": 6}, "shares_of_the_highest_filled_state_percent": {"O 2p": 59, "Ag 4d": 31, "V 3d": 6, "the rest": 4}, "shares_of_the_lowest_empty_state_percent": {"Ag 4d": 50, "O 2p": 32, "V 3d": 8, "As 4s": 1, "As 4p": 1, "the rest": 8}}, "ground_state": {"method": "r²SCAN", "program": "our DFT code", "energy_above_hull_meV_per_atom": 73, "magnetic_order": "antiferromagnetic", "kind_of_order_is_decided_in_this_method": false}, "notes_on_the_results": {"notes": ["The remaining notes are on the crystal's structure and ground state.", "The crystal's relaxation began in space group P-31c with 18 atoms in the primitive cell, and didn't keep that symmetry.", "The magnetic order is undecided, since the states that were compared may fill their orbitals differently.", "Against the structure on which the magnetic orders were first compared, the lowest one's relaxation strains the crystal by up to 3.3% and shifts atoms by up to 0.36 Å.", "Without a U, the gap in r²SCAN of a compound with moments on an open d shell can be several times too narrow."]}, "run_times": {"this_property": ["Our DFT code, r²SCAN single point with density of states (36 atoms, 72 k-points, 504-point k-mesh for the density of states, spin-polarised): 1.9 min on 16 vCPUs (AMD EPYC)."]}}